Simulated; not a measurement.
{"formula": "InSbS4", "space_group": "P2/m", "property": "Bader charges", "method": {"name": "r²SCAN+rVV10, with Bader's analysis of the density", "program": "our DFT code", "known_error": "In our tests on over 100 crystals, our DFT code's and VASP's mean charges of an element differed by 0.01 e in the median, and by about 0.3 e at most, in perchlorates, where our DFT code's match a calculation with all the electrons."}, "notes": ["Sites are numbered by element in the order of the structure's list, and are given only where an element's atoms differ by 0.05 e or more.", "A Bader charge is not an oxidation state: in a salt it's usually smaller, and in an alloy it also counts how the atoms share the space.", "Our own script averages the atoms' charges, and gives any maximum of the density on a bond between two like atoms of a non-metal or metalloid to those atoms.", "The values leave out spin–orbit coupling.", "The remaining notes are on the crystal's structure and ground state.", "Without spin–orbit coupling, a narrow gap in r²SCAN+rVV10 of a compound of Sb, Te, Hg or Tl can be too wide as well as too narrow."], "values": {"mean_charges_e": {"In": 1.43, "Sb": 1.7, "S": -0.78}, "charges_of_unlike_sites_e": {"S1": -0.76, "S2": -0.81}, "mean_basin_volumes_Å3": {"In": 14.8, "Sb": 15.2, "S": 27.1}}, "structure": {"cell": {"a": 6.381, "b": 3.666, "c": 5.909, "beta": 89.8}, "sites": [["In", "1a", 0, 0, 0], ["Sb", "1e", 0.5, 0.5, 0], ["S", "2m", 0.3423, 0, 0.251], ["S", "2n", 0.1817, 0.5, 0.7544]], "relaxed_in": "r²SCAN+rVV10", "starting_structure": "a calculated one from the Alexandria database"}, "ground_state": {"method": "r²SCAN+rVV10", "program": "our DFT code", "energy_above_hull_meV_per_atom": 66, "magnetic_order": "none"}, "run_times": {"this_property": ["Our DFT code, r²SCAN+rVV10 single point with Bader charges (6 atoms, 280 k-points): 14 s on 4 vCPUs (AMD EPYC)."]}}